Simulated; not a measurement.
{"formula": "Y2NiPt2", "space_group": "Immm", "property": "relaxed structure and formation energy", "method": {"name": "r²SCAN", "program": "dft", "known_error": "On magnetic metals in our tests, it missed measured formation enthalpies by 0.08 eV per atom and volumes by 2% on average. Its competing phases and elements may have used any of our builds. Put on one zero, their energies agreed within 0.13 meV per atom in nine of ten, but about one magnetic run in fifty ended in another state."}, "notes": ["A learned potential took the relaxation's first steps, and DFT finished it. No distortion of lower symmetry was looked for, except any that an order of spins or orbitals brings, so the crystal may be unstable against one.", "The values with spin–orbit coupling rest on a further run, with no atom moved and the spins started along c. All the others leave it out.", "The hull is built from a list of measured and predicted phases of these elements, in the same method. Most of those were relaxed by a learned potential and then loosely by DFT, which in a few left the potential's cell as it was.", "In our tests the cohesive energies of 22 transition metals missed by 0.4 eV per atom on average, and a compound carries its elements' errors in proportion.", "The states at the Fermi level are averaged over about 0.1 eV.", "The formation energy is relative to hcp Y (ferromagnetic in r²SCAN, unlike the real metal; the moments lower that metal by about 40 meV per Y atom), ferromagnetic fcc Ni and fcc Pt.", "Our list of phases has no other structure of this formula, so none was compared."], "caution": "Some of these results are doubtful; see the notes after them.", "values": {"formation_energy_eV_per_atom": -0.983, "energy_above_hull_meV_per_atom": 105, "cohesive_energy_eV_per_atom": 5.83, "band_gap_eV": 0.0, "states_at_fermi_level_per_eV_per_atom": 0.8, "unenhanced_sommerfeld_coefficient_mJ_per_K2_per_mol_of_atoms": 1.88, "density_g_per_cm3": 10.53, "volume_Å3_per_atom": 19.77, "magnetic_order": "ferromagnetic", "kind_of_order_is_decided_in_this_method": false, "net_moment_μB_per_formula_unit": 0.4, "formation_energy_with_spin_orbit_eV_per_atom": -0.975, "band_gap_with_spin_orbit_eV": 0.0, "states_at_fermi_level_with_spin_orbit_per_eV_per_atom": 0.79, "dimensions_of_bonding": 3, "is_polar": false, "nearest_neighbours_Å": {"Ni–Pt": 2.56, "Y–Pt": 2.89}, "neighbours": {"Y": "6 Pt (2 at 2.89 and 4 at 3.02 Å), 4 Ni (2 at 3.23 and 2 at 3.30 Å) and 5 Y (1 at 3.28 and 4 at 3.62 Å)", "Ni": "4 Pt at 2.56 Å and 8 Y (4 at 3.23 and 4 at 3.30 Å) [icosahedron]", "Pt": "2 Ni at 2.56 Å, 2 Pt at 2.74 and 2.83 Å and 6 Y (2 at 2.89 and 4 at 3.02 Å)"}, "lowest_mixture_of_other_formulas": [{"formula": "YPt", "space_group": "Pnma", "share_of_atoms": 0.7, "formation_energy_eV_per_atom": -1.351, "structure_is_from": "the Materials Project"}, {"formula": "YNi4Pt", "space_group": "Cmmm", "share_of_atoms": 0.3, "formation_energy_eV_per_atom": -0.471, "structure_is_by_analogy": true}], "energy_above_that_mixture_meV_per_atom": 105}, "structure": {"cell": {"a": 4.266, "b": 5.574, "c": 8.312}, "sites": [["Y", "4i", 0, 0, 0.303], ["Ni", "2b", 0, 0.5, 0.5], ["Pt", "4g", 0, 0.2538, 0]], "relaxed_in": "r²SCAN", "before_relaxation": {"source": "a calculated one from the Alexandria database", "space_group": "Immm", "cell": {"a": 4.289, "b": 5.617, "c": 8.379}, "sites": [["Y", "4i", 0, 0, 0.3017], ["Ni", "2b", 0, 0.5, 0.5], ["Pt", "4g", 0, 0.2569, 0]]}}, "notes_on_the_results": {"notes": ["The magnetic order is undecided, since the lowest states are too close to rank with confidence. DFT often gives a metal weak moments that the real one lacks, so this one's may not be real."]}, "run_times": {"relaxation_and_ground_state": ["The learned potential PET-OMat, first guess at the structure, which DFT may not use (5 atoms): 11 s on 4 vCPUs (Intel Xeon).", "r²SCAN single point, 6 runs: from 9 s (5 atoms, 384 k-points, light settings) to 32 s (5 atoms, 864 k-points, spin-polarised) on 4 vCPUs (AMD EPYC), summing to 1.8 min.", "r²SCAN single point, 2 runs (10 atoms, spin-polarised): 12 s (192 k-points, light settings) and 17 s (432 k-points) on 16 vCPUs (AMD EPYC).", "r²SCAN relaxation, 2 runs (5 atoms, 576 k-points, 5 steps): 8 s and 12 s (spin-polarised) on 16 vCPUs (AMD EPYC).", "r²SCAN single point, 2 runs (10 atoms, 192 k-points, spin-polarised, light settings): 22 to 23 s each on 16 vCPUs.", "r²SCAN single point with band energies (5 atoms, 864 k-points, bands at 331 k-points, spin-polarised): 16 s on 16 vCPUs (AMD EPYC).", "r²SCAN single point with density of states (5 atoms, 256 k-points, 2,048-point k-mesh for the density of states, spin-polarised): 10 s on 16 vCPUs (AMD EPYC).", "r²SCAN+SOC single point with density of states (5 atoms, 256 k-points, 2,048-point k-mesh for the density of states): 28 s on 16 vCPUs (AMD EPYC).", "Together these used 48 vCPU-minutes."]}}